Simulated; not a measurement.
{"formula": "K2HgAuCl6", "space_group": "C2/m", "property": "refractive index and optical absorption", "method": {"name": "r²SCAN+rVV10 by independent particles, moved to HSE06's gap, without excitons, local fields, phonons or spin–orbit coupling", "program": "dft", "known_error": "We have no test on magnets, and in our tests on 54 other crystals with direct gaps over 1.2 eV, it missed the refractive index measured below the gap by 3% on average."}, "notes": ["The onsets share the error of HSE06's gap. We have no test on such magnets, and in our tests on 44 magnetic insulators of 3d metals HSE06 missed the measured gap by 0.7 eV on average.", "The remaining notes are on the crystal's structure and ground state.", "Without a U, the gap in r²SCAN+rVV10 of a compound with moments on an open d shell can be several times too narrow.", "r²SCAN+rVV10 can choose the wrong magnetic order, or give one to a crystal that really has none."], "caution": "Some of these results are doubtful; see the notes after them.", "values": {"refractive_index_at_long_wavelengths": 2.03, "electronic_permittivity": 4.12, "refractive_index_at_589_nm": 1.72, "refractive_index_at_589_nm_by_polarisation": {"along b": 1.23, "at 58° from a": 1.85, "at 32° from c": 1.99}, "birefringence_at_long_wavelengths": 0.409, "birefringence_at_589_nm": 0.763, "abbe_number": null, "onset_of_direct_absorption_at_1_per_μm_eV": 1.56, "onset_above_band_gap_eV": 0.04, "onset_of_direct_absorption_at_10_per_μm_eV": 1.58, "direct_absorption_at_589_nm_per_μm": 0, "efficiency_of_an_ideal_solar_cell_0.5_μm_thick_by_direct_absorption_percent": 12.9}, "structure": {"cell": {"a": 11.238, "b": 6.966, "c": 7.935, "beta": 116.61}, "sites": [["K", "4i", 0.2111, 0, 0.6989], ["Hg", "2a", 0, 0, 0], ["Au", "2d", 0, 0.5, 0.5], ["Cl", "4i", 0.2314, 0, 0.1065], ["Cl", "8j", 0.0567, 0.2536, 0.3314]], "relaxed_in": "r²SCAN+rVV10", "starting_structure": "a calculated one from the Alexandria database"}, "ground_state": {"method": "r²SCAN+rVV10", "program": "dft", "energy_above_hull_meV_per_atom": 42, "magnetic_order": "antiferromagnetic"}, "notes_on_the_results": {"notes": ["Every transition is moved up by 0.87 eV, which makes the least direct gap 1.56 eV, as in HSE06. The band gap in HSE06 is 1.53 eV, and without phonons nothing is absorbed between the two.", "The transition across r²SCAN+rVV10's least direct gap is weak: its Kane energy 2|p|²/m is 0.02 eV, as a mean over polarisations. No transition at that point up to 3.0 eV higher has a mean Kane energy of 1 eV. But absorption is strong just above that gap, so the transition across the least direct gap doesn't describe the edge.", "Some polarisation reaches 1 per μm at 1.56 eV, but from 1.96 to 3.00 eV none does, and only at 3.28 eV do they all. The first polarisation lies along b and the last perpendicular to the bc plane, 88° apart. In between, the strongest absorption falls back to 0.00 per μm, at 2.06 eV.", "Up to 9 eV, the mean ε₂, smoothed by 0.1 eV, has peaks of 4.9 at 1.7 eV, 2.4 at 3.6 eV, 2.8 at 5.2 eV and 3.3 at 7.6 eV.", "The mean index rises by 0.6625 from 656 to 486 nm, for an Abbe number of 1.1, which doesn't count, since the crystal absorbs at or near those wavelengths.", "Sunlight (AM1.5G) offers 28.1 mA/cm² above the band gap of 1.53 eV, of which a film 500 nm thick on a mirror, with no reflection at its front, absorbs 11.6. With only the radiative loss of a perfect absorber with that gap, a film's efficiency would be 12.9%. That is as uncertain as the absorption near the edge.", "The shift exceeds the gap that it corrects, so the strength of the absorption near the edge is uncertain. Where that absorption is strong, the index is uncertain too, even at long wavelengths. In a magnet one shift for all transitions is crude, and those within an ion's own shell, which colour many such crystals, are missing. If p, d or f levels of Hg and Au form a band edge, spin–orbit coupling mixes them, which can brighten a weak or forbidden transition, though not one that parity forbids, and can shrink the spread between polarisations.", "A weaker band lies below the main absorption, and the onset at 1 per μm may be either's."]}, "run_times": {"this_property": ["HSE06 single point with band energies (20 atoms, 18 k-points, bands at 9 k-points, spin-polarised): 60 s on 32 vCPUs (Intel Xeon).", "r²SCAN+rVV10 single point with independent-particle optics (20 atoms, 90 k-points, 198 bands, k·p interpolation between the k-points, spin-polarised): 2.9 min on 16 vCPUs (Intel Xeon).", "r²SCAN+rVV10 single point with independent-particle optics (20 atoms, 90 k-points, 1 k-point for the optics, 31 empty bands, spin-polarised): 1.9 min on 16 vCPUs (Intel Xeon).", "Together these used 1.8 vCPU-hours."]}}